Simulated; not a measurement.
{"formula": "BaYbPBr", "space_group": "R3m", "property": "orbital make-up of the electronic states", "method": {"name": "r²SCAN+rVV10, with Löwdin's projections of the states", "program": "our DFT code", "known_error": "In our tests on 61 crystals, our DFT code and VASP agreed within 0.05 eV on a centre and 1 point on a share nine times in ten, but another choice of orbitals often changes a share by 10 to 60% of itself, and typically moves a centre by 0.1 eV, or by 0.3 for an early metal's d and 0.7 for a metal's p."}, "notes": ["Our DFT code projects the states on free atoms' orbitals, made orthogonal by Löwdin's method, and our own script averages over energy, so counts and shares are approximate.", "A shell's centre is the mean energy of the middle 80% of its filled states, over all its element's atoms, and its marks are the means around their 10% and 90% points. Its count includes its share of the bonds, so a formally empty shell has one too.", "Energies are from the Fermi level, and states are counted down to −12 eV, or −17 for Ba 5p, Yb 5d, P 3p and Br 4p. A shell may have gaps between its marks, so its centre is a mean and needn't be a level. Weight in a distant band can pull a mark far out, and the centre too.", "Densities of states are of both spins, and are converged to about 5%, except beside narrow peaks and in dips. Those at the Fermi level are averaged over about 0.1 eV, so beside a steep edge they take in its tail.", "Most metals' empty p shells aren't projected on, so their neighbours' counts and shares take in part of that weight.", "The empty d shell of Ba is projected on for the shares, and not for the counts.", "The d shells of Ba and Yb are wide enough to take in part of the neighbours' states, so their weight in the filled states and at the Fermi level can be too high.", "These states are calculated without spin–orbit coupling, which would split Ba 5p, Br 4p and Yb 4f.", "The remaining notes are on the crystal's structure and ground state.", "r²SCAN binds trivalent Yb too weakly, by about 0.6 eV for each Yb atom beyond its usual error, and divalent YbCl₂ by 0.4, in our tests against measurement."], "caution": "The crystal's structure or ground state is in some doubt; see the notes after the results.", "values": {"filled_shells": {"Ba 5p": {"electrons_per_atom": 5.9, "centre_eV": -14.19, "lower_mark_eV": -14.5, "upper_mark_eV": -13.5}, "Yb 5d": {"electrons_per_atom": 1.5, "centre_eV": null, "lower_mark_eV": null, "upper_mark_eV": -1.3}, "Yb 4f": {"electrons_per_atom": 13.8, "centre_eV": -0.16, "lower_mark_eV": -0.3, "upper_mark_eV": -0.1}, "P 3p": {"electrons_per_atom": 4.4, "centre_eV": -2.22, "lower_mark_eV": -3.0, "upper_mark_eV": -1.8}, "Br 4p": {"electrons_per_atom": 5.5, "centre_eV": -5.88, "lower_mark_eV": -6.4, "upper_mark_eV": -5.4}}, "states_at_the_fermi_level_per_eV_per_atom": null, "mean_states_per_eV_per_atom_in_ranges_from_the_fermi_level": {"−1.5 to 0 eV": 2.33, "−0.3 to 0 eV": 11.48, "0 to 0.3 eV": 0.19, "0 to 1.5 eV": 0.38}, "shares_at_the_fermi_level_percent": {"Yb 4f": 96, "Ba 5d": 2, "Yb 5d": 1, "P 3p": 1}, "states_at_the_fermi_level_per_eV_per_atom_of_its_element": null}, "structure": {"cell": {"a": 4.339, "c": 22.158}, "sites": [["Ba", "3a", 0, 0, 0], ["Yb", "3a", 0, 0, 0.4759], ["P", "3a", 0, 0, 0.7504], ["Br", "3a", 0, 0, 0.2287]], "relaxed_in": "r²SCAN+rVV10", "starting_structure": "a calculated one from the Open Quantum Materials Database"}, "ground_state": {"method": "r²SCAN+rVV10", "program": "our DFT code", "energy_above_hull_meV_per_atom": 94, "magnetic_order": "ferromagnetic", "kind_of_order_is_decided_in_this_method": false}, "notes_on_the_results": {"notes": ["Part of Yb 5d lies far down, among the s bands, which pull its lower mark down to −10.0 eV, and can pull its centre too, which comes out at −4.25 eV, so neither is given as a value.", "No value is given for the states at the Fermi level, since the states vary too steeply with energy there for an average to describe them.", "Within 1.5 eV of the Fermi level the density of states, per eV and atom and averaged over about 0.1 eV, is highest (14.20) at −0.15 eV. It stays above half of that from −0.28 to −0.03 eV. Unaveraged, it is under 0.002, as in a gap or a very light band, from about −1.74 to −0.34 eV.", "The remaining notes are on the crystal's structure and ground state.", "The magnetic order is undecided, since no order with opposed spins was tried. DFT often gives a metal weak moments that the real one lacks, so this one's may not be real.", "r²SCAN puts ytterbium's filled 4f states too high, which often closes a gap, and then makes its magnetic order unreliable. In that functional the crystal's electrons nearly fill whole bands, so the real one may well be a semiconductor.", "Its moment on Yb probably comes from its 4f states lying too high, since divalent Yb has none."]}, "run_times": {"this_property": ["Our DFT code, r²SCAN+rVV10 single point with density of states, 2 runs (4 atoms, 10×10×10 k-mesh, 18×18×18 k-mesh for the density of states, spin-polarised): 51 to 90 s each on 16 vCPUs.", "Of these, the runs added for the analysis of the shells (methods run: r²SCAN+rVV10) used 24 vCPU-minutes.", "Of these, the runs added for the analysis of the Fermi level (methods run: r²SCAN+rVV10) used 14 vCPU-minutes.", "A calculation may also rest on runs that weren't added for it."]}}